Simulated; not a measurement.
{"formula": "Cs3Ce3SnS8", "space_group": "R-3m", "property": "electric field gradients and quadrupole couplings", "method": {"name": "r²SCAN+rVV10", "program": "dft", "known_error": "In our tests on 74 crystals, none a known magnet or with a U, 83 quadrupole couplings lay typically 10% from the measured ones, but small ones can be far off, and in four salts with nearly degenerate d orbitals Fe's Mössbauer splittings were mostly 1.6 to 3 times too large."}, "notes": ["Spin–orbit coupling is left out, which can move the gradients at and beside Ce and Sn. In our tests it moved some heavy elements' by next to nothing, and Bi's in Bi₂Se₃ by over half.", "The gradients are those of the magnetic state, whose order, uneven filling of the orbitals or slight distortion can give a site a gradient or an asymmetry that the structure's symmetry forbids. An NQR line leaves out the hyperfine field of that order, which would split it.", "The remaining notes are on the crystal's structure and ground state.", "r²SCAN leaves the 4f electron of trivalent Ce at the Fermi level, which can make an insulator a metal. A partly filled 4f shell has several states in r²SCAN, and a calculation can end in one that is up to 0.1 eV per atom above the lowest.", "r²SCAN+rVV10 can give a metal moments that are too large, or that the real one lacks, and can choose the wrong order."], "caution": "Some of these results are doubtful; see the notes after them.", "structure": {"cell": {"a": 8.247, "c": 24.443}, "sites": [["Cs", "9d", 0.5, 0, 0.5], ["Ce", "9e", 0.5, 0, 0], ["Sn", "3a", 0, 0, 0], ["S", "6c", 0, 0, 0.2713], ["S", "18h", 0.175, 0.825, 0.6074]], "relaxed_in": "r²SCAN+rVV10", "starting_structure": "a calculated one from the Alexandria database"}, "values": {"sites": null}, "ground_state": {"method": "r²SCAN+rVV10", "program": "dft", "energy_above_hull_meV_per_atom": 58, "magnetic_order": "ferromagnetic", "kind_of_order_is_decided_in_this_method": false}, "notes_on_the_results": {"notes": ["The gradients are for atoms at rest. Vzz is the tensor's principal value of largest size, in 10²¹ V/m², and η its asymmetry. C_Q is the size of eQVzz/h, for ³³S, which has spin 3/2 and Q = −69.4 mb (Stone, IAEA, INDC(NDS)-0833, 2021). A site's number counts its element's sites in the structure's order. None is given as a value, since a gradient at S didn't settle.", "The gradient at S1 didn't settle, since its Vzz of about +0.76 changes by 0.21 on a coarser mesh of k-points.", "At S2, Vzz = +8.51 towards a neighbouring Sn and η = 0.07, so ³³S has C_Q = 14.3 MHz and its NQR line at 7.15 MHz. A coarser mesh of k-points changes it by 5%.", "By Löwdin's projections, S2's p orbital along the axis of Vzz holds 1.46 electrons, and the two across it 1.62 each on average. These counts move charge from anions to cations, so they compare only between sites with like neighbours, and to about 0.03 electron. In our tests an imbalance of under 0.2 electron followed the gradient poorly.", "Vzz at other sites: Cs −14.9, Ce +7.33, Sn −0.29. Vzz at Ce is unsure, since the f shell may be partly filled, and this calculation can't be relied on for which of its orbitals are filled. Vzz at Sn is unsure, since it changes much with the k-points.", "At another element's site that isn't called unsure, a coarser mesh of k-points may change the gradient by up to a quarter, or by 0.04 × 10²¹ V/m² where it is small.", "The remaining notes are on the crystal's structure and ground state.", "The magnetic order is undecided, since the lowest states are too close to rank with confidence.", "The magnetic order is in doubt, since the runs that ranked the orders may have filled the orbitals differently."]}, "run_times": {"this_property": ["r²SCAN+rVV10 single point with electric field gradients, with its SCF unconverged, 2 runs (15 atoms, 400 k-points, spin-polarised): 17 to 25 min each on 16 vCPUs.", "r²SCAN+rVV10 single point with electric field gradients (15 atoms, 400 k-points, spin-polarised): 28 min on 32 vCPUs (Intel Xeon).", "r²SCAN+rVV10 single point with electric field gradients (15 atoms, 192 k-points, spin-polarised): 9.0 min on 16 vCPUs (Intel Xeon).", "r²SCAN+rVV10 single point (15 atoms, 200 k-points, spin-polarised): 12 min on 16 vCPUs (Intel Xeon).", "Together these used 32 vCPU-hours."]}}